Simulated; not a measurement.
{"formula": "Cs2LiAl3F12", "space_group": "R-3m", "property": "infrared spectrum", "method": {"name": "r²SCAN, from the harmonic vibrations at Γ and the Born charges", "program": "dft", "known_error": "In our tests of r²SCAN on 200 measured infrared and Raman lines of 41 crystals, half of the frequencies were within 1.6% and nine in ten within 7%, soft ones worst, but no intensity was compared with a measurement."}, "notes": ["By symmetry, the optical modes are 5A1g + 7Eg, seen in Raman spectra alone; 7A2u + 10Eu, seen in infrared spectra alone; and 3A1u + 2A2g, seen in neither.", "Only a few kinds of bond are examined in naming a mode's motion, so it may also stretch others.", "The lines are at their harmonic, transverse frequencies. Stability away from Γ wasn't calculated. Intensities are areas, averaged over directions and for a mole of the formula as it's written. A relative one has the largest as 100, and is null where symmetry forbids the line. Brackets give the direction of the field that is absorbed. Only the main shares of the kinetic energy are given.", "The remaining notes are on the crystal's structure and ground state.", "The gap of a halide in r²SCAN is typically 25 to 35% too narrow, by our tests."], "caution": "Some of these results are doubtful; see the notes after them.", "structure": {"cell": {"a": 6.974, "c": 17.488}, "sites": [["Cs", "6c", 0, 0, 0.373], ["Li", "3a", 0, 0, 0], ["Al", "9d", 0.5, 0, 0.5], ["F", "18h", 0.1255, 0.8745, 0.1821], ["F", "18h", 0.1385, 0.8615, 0.9317]], "relaxed_in": "r²SCAN", "starting_structure": "a measured one from the Crystallography Open Database"}, "values": {"infrared_active_lines": 17, "strongest_line_cm-1": 551, "its_intensity_km_per_mol": 1354, "total_intensity_km_per_mol": 5450, "highest_polar_longitudinal_frequency_cm-1": 785, "lines": [{"frequency_cm-1": 58, "symmetry": "Eg", "relative_intensity": null, "raman_active": true, "kinetic_energy": "Cs 98%"}, {"frequency_cm-1": 59, "symmetry": "Eu (⊥ c)", "relative_intensity": 9, "raman_active": false, "kinetic_energy": "Cs 54%, F 35%"}, {"frequency_cm-1": 63, "symmetry": "A1g", "relative_intensity": null, "raman_active": true, "kinetic_energy": "Cs 97%"}, {"frequency_cm-1": 79, "symmetry": "A2u (∥ c)", "relative_intensity": 4, "raman_active": false, "kinetic_energy": "Cs 54%, F 35%"}, {"frequency_cm-1": 105, "symmetry": "Eg", "relative_intensity": null, "raman_active": true, "kinetic_energy": "F 99%"}, {"frequency_cm-1": 134, "symmetry": "A1u", "relative_intensity": null, "raman_active": false, "kinetic_energy": "F 85%, Al 15%"}, {"frequency_cm-1": 160, "symmetry": "A1g", "relative_intensity": null, "raman_active": true, "kinetic_energy": "F 97%"}, {"frequency_cm-1": 188, "symmetry": "Eu (⊥ c)", "relative_intensity": 0, "raman_active": false, "kinetic_energy": "F 81%, Al 19%"}, {"frequency_cm-1": 194, "symmetry": "Eu (⊥ c)", "relative_intensity": 0, "raman_active": false, "kinetic_energy": "F 89%"}, {"frequency_cm-1": 202, "symmetry": "A2g", "relative_intensity": null, "raman_active": false, "kinetic_energy": "F 100%"}, {"frequency_cm-1": 219, "symmetry": "Eg", "relative_intensity": null, "raman_active": true, "kinetic_energy": "F 100%"}, {"frequency_cm-1": 231, "symmetry": "Eg", "relative_intensity": null, "raman_active": true, "kinetic_energy": "F 100%"}, {"frequency_cm-1": 239, "symmetry": "A2u (∥ c)", "relative_intensity": 0, "raman_active": false, "kinetic_energy": "F 92%"}, {"frequency_cm-1": 249, "symmetry": "Eu (⊥ c)", "relative_intensity": 5, "raman_active": false, "kinetic_energy": "F 82%, Al 15%"}, {"frequency_cm-1": 287, "symmetry": "Eu (⊥ c)", "relative_intensity": 10, "raman_active": false, "kinetic_energy": "Li 65%, F 24%"}, {"frequency_cm-1": 288, "symmetry": "A2u (∥ c)", "relative_intensity": 31, "raman_active": false, "kinetic_energy": "Li 67%, F 26%"}, {"frequency_cm-1": 314, "symmetry": "A1u", "relative_intensity": null, "raman_active": false, "kinetic_energy": "Al 67%, F 33%"}, {"frequency_cm-1": 321, "symmetry": "Eu (⊥ c)", "relative_intensity": 82, "raman_active": false, "kinetic_energy": "F 60%, Al 40%"}, {"frequency_cm-1": 338, "symmetry": "A2u (∥ c)", "relative_intensity": 0, "raman_active": false, "kinetic_energy": "F 88%"}, {"frequency_cm-1": 353, "symmetry": "A1g", "relative_intensity": null, "raman_active": true, "kinetic_energy": "F 100%"}, {"frequency_cm-1": 359, "symmetry": "Eu (⊥ c)", "relative_intensity": 45, "raman_active": false, "kinetic_energy": "F 57%, Li 26%, Al 17%"}, {"frequency_cm-1": 361, "symmetry": "Eg", "relative_intensity": null, "raman_active": true, "kinetic_energy": "F 100%"}, {"frequency_cm-1": 392, "symmetry": "A1g", "relative_intensity": null, "raman_active": true, "kinetic_energy": "F 100%"}, {"frequency_cm-1": 437, "symmetry": "A2u (∥ c)", "relative_intensity": 0, "raman_active": false, "kinetic_energy": "F 77%"}, {"frequency_cm-1": 439, "symmetry": "Eg", "relative_intensity": null, "raman_active": true, "kinetic_energy": "F 100%", "motion": "stretches Al–F"}, {"frequency_cm-1": 441, "symmetry": "A2g", "relative_intensity": null, "raman_active": false, "kinetic_energy": "F 100%", "motion": "stretches Al–F"}, {"frequency_cm-1": 546, "symmetry": "A1g", "relative_intensity": null, "raman_active": true, "kinetic_energy": "F 100%", "motion": "stretches Al–F"}, {"frequency_cm-1": 551, "symmetry": "Eu (⊥ c)", "relative_intensity": 100, "raman_active": false, "kinetic_energy": "Al 67%, F 33%", "motion": "stretches Al–F"}, {"frequency_cm-1": 565, "symmetry": "A2u (∥ c)", "relative_intensity": 8, "raman_active": false, "kinetic_energy": "Al 92%", "motion": "stretches Al–F"}, {"frequency_cm-1": 578, "symmetry": "Eu (⊥ c)", "relative_intensity": 23, "raman_active": false, "kinetic_energy": "F 58%, Al 42%", "motion": "stretches Al–F"}, {"frequency_cm-1": 594, "symmetry": "A1u", "relative_intensity": null, "raman_active": false, "kinetic_energy": "F 82%, Al 18%", "motion": "stretches Al–F"}, {"frequency_cm-1": 616, "symmetry": "Eg", "relative_intensity": null, "raman_active": true, "kinetic_energy": "F 100%", "motion": "stretches Al–F"}, {"frequency_cm-1": 699, "symmetry": "A2u (∥ c)", "relative_intensity": 82, "raman_active": false, "kinetic_energy": "Al 63%, F 36%", "motion": "stretches Al–F"}, {"frequency_cm-1": 702, "symmetry": "Eu (⊥ c)", "relative_intensity": 0, "raman_active": false, "kinetic_energy": "Al 57%, F 42%", "motion": "stretches Al–F"}]}, "ground_state": {"method": "r²SCAN", "program": "dft", "energy_above_hull_meV_per_atom": 0, "magnetic_order": "none"}, "notes_on_the_results": {"notes": ["The second strongest line, at 699 cm⁻¹, is 82% as strong as the strongest, so a small error could make them change places.", "The Born charges, as means over directions and each element's atoms, are 1.33 for Cs, 1.12 for Li, 2.90 for Al and −1.04 for F. A line's dipole needn't follow from the mean Born charges, since their principal values run from −1.50 to −0.77 for F."]}, "run_times": {"this_property": ["r²SCAN DFPT Γ-point phonons, permittivity and Born charges with their ground state (18 atoms, 50 k-points, further k-points of its own for the field's response): 27 s on 16 vCPUs (AMD EPYC)."]}}